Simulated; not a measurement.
{"formula": "YFe2In", "space_group": "Pmma", "property": "electric field gradients and quadrupole couplings", "method": {"name": "r²SCAN", "program": "dft", "known_error": "In our tests on 74 crystals, none a known magnet or with a U, 83 quadrupole couplings lay typically 10% from the measured ones, but small ones can be far off, and in four salts with nearly degenerate d orbitals Fe's Mössbauer splittings were mostly 1.6 to 3 times too large."}, "notes": ["The gradients are for atoms at rest. Vzz is the tensor's principal value of largest size. A coupling is the size of eQVzz/h, for the isotope's tabulated quadrupole moment Q (Stone, IAEA, INDC(NDS)-0833, 2021). A site's number counts its element's sites in the structure's order.", "Spin–orbit coupling is left out, which can move the gradients at and beside In. In our tests it moved some heavy elements' by next to nothing, and Bi's in Bi₂Se₃ by over half.", "The gradients are those of the magnetic state, whose order, uneven filling of the orbitals or slight distortion can give a site a gradient or an asymmetry that the structure's symmetry forbids. Where it makes a site's atoms differ, the largest is given. An NQR line leaves out the hyperfine field of that order, which would split it.", "The remaining notes are on the crystal's structure and ground state.", "r²SCAN puts the magnetic metals Cr, Fe and Co too low in energy beside many of their compounds, so one that has been made can seem unstable, most of all where that element is among its competing phases.", "r²SCAN can give a metal moments that are too large, or that the real one lacks, and can choose the wrong order."], "caution": "Some of these results are doubtful; see the notes after them.", "values": {"sites": {"Y": {"Vzz_1e21_V_per_m2": 3.56, "asymmetry": 0.92}, "Fe1": {"Vzz_1e21_V_per_m2": 7.64, "asymmetry": 0.09}, "Fe2": {"Vzz_1e21_V_per_m2": 7.23, "asymmetry": 0.69}, "In": {"Vzz_1e21_V_per_m2": 5.0, "asymmetry": 0.04, "Vzz_axis": "along a", "isotope": "115In", "quadrupole_coupling_size_MHz": 93.4, "highest_NQR_line_MHz": 15.6}}}, "structure": {"cell": {"a": 5.081, "b": 4.051, "c": 7.317}, "sites": [["Y", "2e", 0.25, 0, 0.2988], ["Fe", "2b", 0, 0.5, 0], ["Fe", "2e", 0.25, 0, 0.9157], ["In", "2f", 0.25, 0.5, 0.6563]], "relaxed_in": "r²SCAN", "starting_structure": "a calculated one from the Open Quantum Materials Database"}, "ground_state": {"method": "r²SCAN", "program": "dft", "energy_above_hull_meV_per_atom": 82, "magnetic_order": "ferromagnetic", "kind_of_order_is_decided_in_this_method": false}, "notes_on_the_results": {"notes": ["By Löwdin's projections, In's p orbital along the axis of Vzz holds 0.83 electrons, and the two across it 0.89 each on average. These counts move charge from anions to cations, so they compare only between sites with like neighbours, and to about 0.03 electron. In our tests an imbalance of under 0.2 electron followed the gradient poorly.", "At Y, Fe1 and Fe2, a coarser mesh of k-points may change the gradient by up to a quarter, or by 0.04 × 10²¹ V/m² where it is small.", "Where the asymmetry is near 1, Vzz's sign and axis say little.", "The remaining notes are on the crystal's structure and ground state.", "The magnetic order is undecided, since the lowest states are too close to rank with confidence."]}, "run_times": {"this_property": ["r²SCAN single point with electric field gradients, 2 runs (8 atoms, spin-polarised): 46 s (1,188 k-points) and 1.7 min (2,640 k-points) on 16 vCPUs (AMD EPYC).", "r²SCAN single point (8 atoms, 560 k-points, spin-polarised): 41 s on 16 vCPUs (AMD EPYC).", "Together these used 50 vCPU-minutes."]}}